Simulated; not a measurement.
{"formula": "CsF", "space_group": "Fm-3m", "property": "relaxed structure and ground state", "method": {"name": "LAK", "program": "VASP 6.6.1", "in_general": "The crystal is relaxed with density functional theory in VASP, a plane-wave PAW code, using LAK, a meta-GGA functional, with spin. DFT starts from a learned potential's guess (PET-MAD or PET-OMat) where that lies near the starting structure, and from the starting structure too where the guess goes far. A few collinear magnetic orders are tried wherever a moment survives, and the relaxation keeps the starting symmetry unless such an order lowers it. All this is at 0 K, for perfectly ordered crystals, without zero-point energy, spin–orbit coupling, a Hubbard U or long-range dispersion forces. VASP gives the energies, forces and stresses, and our own optimiser moves the atoms and the cell, with the stress corrected for the finite cutoff."}, "structure": {"cell": {"a": 6.005}, "sites": [["Cs", "4a", 0, 0, 0], ["F", "4b", 0.5, 0.5, 0.5]], "relaxed_in": "LAK", "starting_structure": "a measured one from the Crystallography Open Database", "before_relaxation": {"space_group": "Fm-3m", "cell": {"a": 6.008}, "sites": [["Cs", "4a", 0, 0, 0], ["F", "4b", 0.5, 0.5, 0.5]]}}, "values": {"volume_Å3_per_atom": 27.06, "density_g_per_cm3": 4.66, "formation_energy_eV_per_atom": -2.949, "band_gap_eV": 5.99, "least_direct_gap_eV": 6.07, "magnetic_order": "none"}, "measured": ["Measured at an unlisted temperature: a = 6.008 Å (Wyckoff, Crystal Structures, volume 1, 1963; COD 9008621). The relaxed volume is 0.1% smaller."], "notes_on_the_results": {"notes": ["Relaxed CsF: space group Fm-3m, 2 atoms in the primitive cell, 27.06 Å³ per atom, 4.66 g/cm³", "Neighbours: Cs has 6 F at 3.00 Å [CsF₆ octahedron]. F has 6 Cs at 3.00 Å.", "Formation energy: −2.949 eV per atom, from bcc Cs (space group Im-3m) and F₂ molecules.", "Magnetism: no moments survive from a start with parallel spins.", "Band gap (LAK): 5.99 eV, indirect, from X to Γ. The least direct gap is 6.07 eV, at X."]}, "run_times": {"this_calculation": ["VASP, LAK single point, 2 runs (2 atoms): 26 s (7×7×7 k-mesh) and 27 s (5×5×5 k-mesh, spin-polarised, light settings) on 4 vCPUs (AMD EPYC).", "The learned potential PET-OMat, finite-difference Hessian to precondition DFT's relaxation (2 atoms): 9 s on 4 vCPUs (AMD EPYC).", "VASP, LAK relaxation (2 atoms, 5×5×5 k-mesh, 3 steps): 47 s on 4 vCPUs (AMD EPYC).", "VASP, LAK single point with band energies (2 atoms, 6×6×6 k-mesh, bands at 52 k-points): 68 s on 4 vCPUs (AMD EPYC).", "Together these used 12 vCPU-minutes."]}}